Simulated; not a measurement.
{"step": "CH3C(O)CC(CH3)O* → CH3C(C)O* + CH3CO*", "face": "CsCl-type RuSi(110)", "about": "Part of a network of reactions for the thermal atomic layer deposition of RuSi on itself. The slab was cut from the crystal at rev-vdW-DF2's lattice (a = 2.931 Å), and is 6.3 Å thick, with its lowest 50% of atoms held and Ru and Si outermost. In rev-vdW-DF2 it had the lowest surface energy of 8 endings of 5 low-index faces that aren't polar, each in its smallest cell, at chemical potentials midway between those of the film's equilibria with its two neighbouring solids. In rev-vdW-DF2's tests of this slab with Cl, CO and an adatom, a finer k-mesh than the energies' moved an energy of adsorption by up to 0.03 eV (1.5%), a wider cell (where the site was the same) by 0.02 eV (1.1%), and more held layers by 0.04 eV (2.2%), where the percentages are of those energies' mean size. The film is taken to be this form of the crystal, though it may grow in another, or be amorphous.", "method": "Plane-wave PAW DFT in our DFT code. rev-vdW-DF2 made the structures and vibrations, from starts that learned potentials proposed, and r²SCAN+rVV10, optB88-vdW and RPBE are single points on those structures. optB88-vdW is close kin to rev-vdW-DF2, so their agreement shows little, and RPBE has no dispersion, so it binds large fragments too weakly. A star marks what is adsorbed. Each fragment is alone in its cell on a clean face, where a film that grows is crowded and rough. Energies are electronic, with no zero-point energy unless they say so. The slab is Ru32Si32, with its lowest 32 atoms held, in a cell of 0.97 nm² by 22.5 Å, with a dipole correction. Its k-mesh is 2×2 shifted for structures and 3×3 for energies, which are extrapolated from a Gaussian smearing of 0.2 eV. Each energy had a search for lower electronic states. rev-vdW-DF2's also tested for a magnet, and the other methods have spin only where it found one. Wavenumbers are with the slab held still, so by the reduced mass the stretch of a bond to one of its atoms is too low, by up to about half where that atom is much the lighter. Reactants and products are each at their lowest found, and apart, from runs that aren't among those timed here. Atoms count as bonded within 1.22 times the sum of their covalent radii plus 0.1 Å, and hollows of different stacking aren't told apart.", "search": "The learned potential PET-MAD began 18 scans and 40 guesses with the bonds half made, and refined the lowest, which it also tried at 24 other places. Another learned potential climbed from 32 copies of the lowest tops. DFT tried 3 of the lowest paths, and a lower one may exist. Moves between sites and conformers are taken to be faster than the step. One calculator jumped between all these structures, which is the likely cause of any warning on its trajectory's energy.", "known_errors": ["Against 15 barriers of small molecules on Ru, Rh, Ir and NiAl, derived from measurements (three are those of functionals that match molecular beams, one of them RPBE), the mean absolute error was 0.41 eV (46% of the mean size) in rev-vdW-DF2, 0.50 (55%) in r²SCAN+rVV10, 0.35 (39%) in optB88-vdW and 0.16 (18%) in RPBE. On average rev-vdW-DF2 put the 7 from the gas 0.56 eV (77%) too low, the 5 splittings on the surface 0.29 eV (31%) too low and the 3 recombinations 0.28 eV (22%) too high. In rev-vdW-DF2, 29 differences between them of over 0.2 eV (0.87 on average) were 58% off, and 86% had the right sign. So rev-vdW-DF2 missed our pass mark (0.2 eV and 25%, with differences under 50% off and 85% right in sign). RPBE met it. Trends between faces are barely tested. No measured case had a halogen, a precursor or a large ligand, or was on Mo or a silicide.", "A random 162 steps were searched again on PET-MAD alone, about three times as hard and from another seed. In rev-vdW-DF2 its top was over 0.1 eV lower (about 14% of a typical barrier) in 24, and that much higher in 11. Only 10 of the lower ones were converged saddles that lead to the products, and those were at most 0.5 eV lower.", "As a test of the program alone, VASP made r²SCAN+rVV10 single points on the same structures for 1099 steps of smaller fragments without spin. Its barriers differed from our DFT code's by a mean 0.004 eV (0.6% of their mean size), and by at most 0.03."], "outcome": "The top is a saddle that was converged on DFT's forces, with a negative curvature along its mode. DFT relaxations from its two sides gave the structures before and after it. Those could stop at 0.05 eV/Å, so either may be a shelf and no true minimum.", "top_above_the_reactants_eV": {"rev-vdW-DF2": 1.01, "r²SCAN+rVV10": 0.99, "optB88-vdW": 1.16, "RPBE": 1.55, "range": "0.56 eV, 48% of their mean size (0.17 eV without RPBE)"}, "reaction_energy_eV": {"rev-vdW-DF2": 0.5, "r²SCAN+rVV10": 0.52, "optB88-vdW": 0.61, "RPBE": 0.81, "range": "0.31 eV, 51% of their mean size (0.11 eV without RPBE)", "signs": "agree"}, "rates": {"about": "By transition-state theory, at kT/h over the highest in free energy of the top and the two sides, with no tunnelling, diffusion or count of equivalent paths. Where two fragments meet, a constant is per site, and is to be multiplied by both coverages. The adsorbate's atoms vibrate harmonically on a rigid slab, with imaginary modes and those under 50 cm⁻¹ raised to that, which understates the entropy of what is loosely bound.", "°C": [200, 300, 400], "forward": {"rev-vdW-DF2_zero_point_change_to_the_top_eV": -0.09, "rev-vdW-DF2_prefactor_over_the_top_at_300_°C_per_s": "7.1e+11", "log10_rate_constant_per_s": {"rev-vdW-DF2": [2.0, 3.8, 5.0], "r²SCAN+rVV10": [2.2, 3.9, 5.1], "optB88-vdW": [0.3, 2.4, 3.8], "RPBE": [-3.8, -1.0, 0.9], "range": [6.0, 4.9, 4.2], "range_without_RPBE": [1.9, 1.5, 1.3]}}, "backward": {"rev-vdW-DF2_zero_point_change_to_the_top_eV": 0.0, "rev-vdW-DF2_prefactor_over_the_top_at_300_°C_per_s": "4.3e+11", "log10_rate_constant_per_s": {"rev-vdW-DF2": [6.2, 7.1, 7.8], "r²SCAN+rVV10": [6.7, 7.5, 8.1], "optB88-vdW": [5.7, 6.8, 7.5], "RPBE": [3.7, 5.1, 6.0], "range": [3.0, 2.4, 2.1], "range_without_RPBE": [1.0, 0.7, 0.6]}}}, "in_rev-vdW-DF2": {"apart": {"CH3C(O)CC(CH3)O*": "O to 1 Si (×2); C to 1 Ru", "CH3CO*": "C to 1 Ru; O to 1 Ru", "CH3C(C)O*": "C to 2 Ru and 1 Si; C to 1 Ru; O to 1 Si"}, "along_the_path": {"before": {"eV_against_the_top_on_the_structures_mesh": -0.56, "parting_C7–C8_Å": 1.51, "bonded": "C to 1 Ru (×2); O to 1 Si (×2); C to 2 Ru and 1 Si"}, "top": {"eV_against_the_top_on_the_structures_mesh": 0.0, "parting_C7–C8_Å": 2.08, "bonded": "C to 1 Ru (×2); O to 1 Si (×2); C to 2 Ru and 1 Si"}, "after": {"eV_against_the_top_on_the_structures_mesh": -0.13, "parting_C7–C8_Å": 2.59, "bonded": "C to 1 Ru (×2); O to 1 Si (×2); C to 2 Ru and 1 Si"}}, "at_the_top": {"bonds_to_the_slab_Å": {"C5–Ru(s)": [2.29], "O6–Si(s)": [1.74], "C7–Si(s)": [1.87], "C7–Ru(s)": [2.14, 2.19], "C8–Ru(s)": [2.02], "O13–Si(s)": [1.82]}, "own_bonds_Å": {"C1–C5": 1.5, "C5–O6": 1.42, "C5–C7": 1.43, "C8–C9": 1.5, "C8–O13": 1.32}, "bader_charge_e": -2.35, "bader_charges_e": {"C1": 0.04, "C5": 0.4, "O6": -1.28, "C7": -0.97, "C8": 0.53, "C9": 0.03, "O13": -1.29}, "work_function_eV": {"clean": 5.14, "with_it": 4.52}, "d_band_centre_of_the_bonded_atoms_when_clean_eV": -1.33, "largest_move_of_a_slab_atom_Å": 0.52, "wavenumbers_cm-1": "154i 119 147 165 170 191 225 252 304 325 341 374 432 458 543 592 607 656 796 934 950 974 1006 1074 1101 1232 1297 1336 1351 1408 1413 1425 1439 2924 2926 2982 3001 3050 3086", "structure_Å": "C1 0.00 0.00 3.15; H2 -0.68 0.23 3.99; H3 0.79 0.76 3.16; H4 0.45 -0.98 3.30; C5 -0.78 0.11 1.87; O6 -1.24 1.45 1.74; C7 -1.50 -0.88 1.14; C8 -1.07 -2.74 1.95; C9 -1.93 -2.95 3.15; H10 -2.96 -2.60 2.98; H11 -1.96 -4.03 3.36; H12 -1.50 -2.44 4.03; O13 0.23 -2.84 2.17; Ru(s) 0.17 -0.47 -0.13; Si(s) -0.88 2.07 0.16; Si(s) -2.79 -0.25 -0.06; Ru(s) -1.60 -2.75 0.00; Si(s) 0.96 -2.79 0.50"}}, "run_times": ["a search for a fragment's poses with the learned potential PET-MAD (77 atoms): 468 s on 16 vCPUs (AMD EPYC).", "a search for a step's saddles with the learned potential PET-MAD (77 atoms): 1,005 s on 16 vCPUs (Intel Xeon).", "rev-vdW-DF2 search for a saddle and its ends in our DFT code, with the learned potential PET-MAD choosing the steps, 2 runs (77 atoms): 822 to 837 s each on 16 vCPUs (Intel Xeon).", "rev-vdW-DF2 relaxation of a slab in our DFT code (64 atoms): 22 s on 16 vCPUs (AMD EPYC).", "rev-vdW-DF2 single point on a slab in our DFT code, with a search for lower electronic states, 3 runs (64 to 77 atoms): 13 to 647 s each on 16 vCPUs (AMD EPYC, Intel Xeon).", "r²SCAN+rVV10 single point on a slab in our DFT code, with a search for lower electronic states, 2 runs (64 to 77 atoms): 57 to 247 s each on 16 vCPUs (AMD EPYC, Intel Xeon).", "optB88-vdW single point on a slab in our DFT code, with a search for lower electronic states, 2 runs (64 to 77 atoms): 25 to 48 s each on 16 vCPUs (AMD EPYC).", "RPBE single point on a slab in our DFT code, with a search for lower electronic states, 2 runs (64 to 77 atoms): 15 to 40 s each on 16 vCPUs (AMD EPYC, Intel Xeon).", "searches for saddles and their ends with a learned potential, and not DFT (77 atoms): 7 s on one shared H100.", "rev-vdW-DF2 force constants of an adsorbate by finite differences in our DFT code, 3 runs (77 atoms): 381 to 1,152 s each on 16 vCPUs (AMD EPYC, Intel Xeon)."]}